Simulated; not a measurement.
{"formula": "PuS", "space_group": "R-3m", "property": "plasma frequency and Fermi velocity", "method": {"name": "r²SCAN", "program": "The DFT code and BoltzTraP2 26.3.1", "known_error": "In our tests on 28 metals, its plasma frequencies missed the measured ones by 13% in the median and were mostly too high, most of all in the magnets Fe and FeSn, at 1.7 and 2.6 times the measured."}, "notes": ["BoltzTraP2 interpolated the bands from 663 irreducible k-points. The sums over the Fermi surface are at 300 K, without spin–orbit coupling. The plasma frequency is Drude's, unscreened. All electrons are taken to have one mean free path λ, which isn't calculated. Correlations that make electrons heavier are left out.", "In reality an actinide's 5f bands are much changed by spin–orbit coupling and by correlation, which are left out, so these figures are only a rough guide wherever those bands reach the Fermi level.", "These are the figures of the magnetic order that is given, and can change much with that order.", "The remaining notes are on the crystal's structure and ground state.", "A partly filled 5f shell has several states in r²SCAN, and a calculation can end in one that is up to 0.1 eV per atom above the lowest, with another gap and another ranking of the magnetic orders. In our tests, r²SCAN's volumes for metals with moments on plutonium ran from 6% too small to 10% too large. An order of the 5f electrons can distort a crystal far more here than it really does: in our tests it strained a cubic one by 3.5%.", "The ground state's moments on plutonium are the spins alone, without the orbital moments that spin–orbit coupling brings. The real moments on plutonium, and their order, may be quite different, and in many such metals they vanish.", "DFT can miss strong correlation in the 5f bands of plutonium, so the real states at the Fermi level may be quite different.", "r²SCAN can give a metal moments that are too large, or that the real one lacks, and can choose the wrong order."], "values": {"plasma_frequency_eV": 0.78, "rms_fermi_velocity_1e5_m_per_s": 1.16, "resistivity_times_mean_free_path_1e-16_ohm_m2": 114, "lowest_plasma_frequency_eV": 0.43, "highest_plasma_frequency_eV": 0.91, "resistivity_times_mean_free_path_along_best_axis_1e-16_ohm_m2": 89.9, "resistivity_times_mean_free_path_along_worst_axis_1e-16_ohm_m2": 247}, "structure": {"cell": {"a": 3.88, "c": 10.205}, "sites": [["Pu", "3a", 0, 0, 0], ["S", "3b", 0, 0, 0.5]], "relaxed_in": "r²SCAN", "starting_structure": "a measured one from the Crystallography Open Database"}, "ground_state": {"method": "r²SCAN", "program": "dft", "energy_above_hull_meV_per_atom": 0, "magnetic_order": "antiferromagnetic"}, "notes_on_the_results": {"notes": ["The plasma frequency is 0.91 eV in the ab plane and 0.43 along c, with a root mean square of 0.78. On their own k-mesh, these sums have 0.39 states per eV and atom at the Fermi level.", "The resistivity times λ is 89.9 × 10⁻¹⁶ Ω m² in the ab plane and 247 along c, with a harmonic mean of 114.", "The remaining notes are on the crystal's structure and ground state.", "The crystal's relaxation began in space group Fm-3m with 2 atoms in the primitive cell, and didn't keep that symmetry.", "Spin–orbit coupling takes the ground state's density of states at the Fermi level from 0.45 to 0.00 per eV per atom."]}, "run_times": {"this_property": ["r²SCAN single point with band energies, 5 runs (4 atoms, 2,916 k-points, spin-polarised): from 20 s (bands at 98 k-points) to 31 s (bands at 320 k-points) on 16 vCPUs (AMD EPYC), summing to 2.2 min.", "BoltzTraP2, band interpolation and Boltzmann transport, 3 runs (4 atoms, 8 bands): from 6 s (98 irreducible k-points) to 6 s (663 irreducible k-points) on 4 vCPUs, summing to 18 s.", "Together these used 37 vCPU-minutes."]}}